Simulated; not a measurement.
{"formula": "Fe14GaSi", "space_group": "P4/mmm", "property": "relaxed structure and formation energy", "method": {"name": "r²SCAN", "program": "dft", "known_error": "On magnetic metals in our tests, it missed measured formation enthalpies by 0.08 eV per atom and volumes by 2% on average. Its competing phases and elements may have used any of our builds. Put on one zero, their energies agreed within 0.13 meV per atom in nine of ten, but about one magnetic run in fifty ended in another state."}, "notes": ["A learned potential took the relaxation's first steps, and DFT finished it. No distortion of lower symmetry was looked for, except any that an order of spins or orbitals brings, so the crystal may be unstable against one.", "The hull is built from a list of measured and predicted phases of these elements, in the same method. Most of those were relaxed by a learned potential and then loosely by DFT, which in a few left the potential's cell as it was.", "In our tests the cohesive energies of 22 transition metals missed by 0.4 eV per atom on average, and a compound carries its elements' errors in proportion.", "The states at the Fermi level are averaged over about 0.1 eV.", "A label such as Fe1 counts that element's sites, in the structure's order.", "The formation energy is relative to ferromagnetic bcc Fe, α-Ga and diamond Si.", "Our list of phases has no other structure of this formula, so none was compared.", "r²SCAN puts the magnetic metals Cr, Fe and Co too low in energy beside many of their compounds, so one that has been made can seem unstable, most of all where that element is among its competing phases. In our tests, the formation energies of CoSb, Co₂P, Zr₂Co, HfCo₂, FeGe, FeSi and Cr₃Si lay about 0.1 to 0.2 eV per atom above measured ones, but those of Pt's alloys with Cr or Fe (CrPt₃, FePt, FePt₃ and Fe₃Pt) lay about as far below.", "r²SCAN can give a metal moments that are too large, or that the real one lacks, and can choose the wrong order."], "caution": "Some of these results are doubtful; see the notes after them.", "values": {"formation_energy_eV_per_atom": -0.035, "energy_above_hull_meV_per_atom": 64, "cohesive_energy_eV_per_atom": 4.59, "band_gap_eV": 0.0, "states_at_fermi_level_per_eV_per_atom": 0.49, "unenhanced_sommerfeld_coefficient_mJ_per_K2_per_mol_of_atoms": 1.15, "density_g_per_cm3": 7.63, "volume_Å3_per_atom": 11.97, "magnetic_order": "ferromagnetic", "kind_of_order_is_decided_in_this_method": true, "net_moment_μB_per_formula_unit": 36.91, "dimensions_of_bonding": 3, "is_polar": false, "nearest_neighbours_Å": {"Fe–Fe": 2.47, "Fe–Ga": 2.48, "Fe–Si": 2.48}, "neighbours": {"Fe1, Fe2 and Fe4": "12 Fe at 2.48 to 2.65 Å [cuboctahedron]", "Fe3": "2 Ga at 2.48 Å, 2 Si at 2.48 Å and 8 Fe at 2.59 Å [cuboctahedron]", "Fe5": "10 Fe at 2.47 to 2.65 Å, 1 Si at 2.58 Å and 1 Ga at 2.60 Å [cuboctahedron]", "Ga": "12 Fe (4 at 2.48 and 8 at 2.60 Å) [cuboctahedron]", "Si": "12 Fe (4 at 2.48 and 8 at 2.58 Å) [cuboctahedron]"}, "shortest_distances_of_other_pairs_Å": {"Ga–Si": 3.51}, "lowest_mixture_of_other_formulas": [{"formula": "Fe5Ga", "space_group": "C2/m", "share_of_atoms": 0.375, "formation_energy_eV_per_atom": -0.09, "structure_is_by_analogy": true}, {"formula": "Fe10Si", "space_group": "C2/m", "share_of_atoms": 0.344, "formation_energy_eV_per_atom": -0.097, "structure_is_by_analogy": true}, {"formula": "Fe8Si", "space_group": "C2/m", "share_of_atoms": 0.281, "formation_energy_eV_per_atom": -0.115, "structure_is_from": "our own calculations"}], "energy_above_that_mixture_meV_per_atom": 64}, "structure": {"cell": {"a": 4.961, "c": 7.779}, "sites": [["Fe", "1a", 0, 0, 0], ["Fe", "1c", 0.5, 0.5, 0], ["Fe", "2e", 0, 0.5, 0.5], ["Fe", "2f", 0, 0.5, 0], ["Fe", "8r", 0.2513, 0.2513, 0.2551], ["Ga", "1b", 0, 0, 0.5], ["Si", "1d", 0.5, 0.5, 0.5]], "relaxed_in": "r²SCAN", "before_relaxation": {"source": "a calculated one from the Alexandria database", "space_group": "P4/mmm", "cell": {"a": 5.043, "c": 7.285}, "sites": [["Fe", "1a", 0, 0, 0], ["Fe", "1c", 0.5, 0.5, 0], ["Fe", "2e", 0, 0.5, 0.5], ["Fe", "2f", 0, 0.5, 0], ["Fe", "8r", 0.2542, 0.2542, 0.2514], ["Ga", "1b", 0, 0, 0.5], ["Si", "1d", 0.5, 0.5, 0.5]]}}, "notes_on_the_results": {"notes": ["In a separate calculation of its elastic constants at 0 K, a strain lowered the structure's energy, so it came out mechanically unstable. These values are for it undistorted."]}, "run_times": {"relaxation_and_ground_state": ["The learned potential PET-OMat, first guess at the structure, which DFT may not use (16 atoms): 9 s on 4 vCPUs (AMD EPYC).", "r²SCAN single point, 27 runs: from 15 s (16 atoms, 256 k-points, light settings) to 3.0 min (32 atoms, 128 k-points, spin-polarised, light settings) on 4 vCPUs, summing to 26 min.", "r²SCAN single point (16 atoms, 1,210 k-points, spin-polarised): 36 s on 16 vCPUs (AMD EPYC).", "r²SCAN single point (32 atoms, 486 k-points, spin-polarised): 5 s on one H100 GPU.", "r²SCAN relaxation, 4 runs (spin-polarised): from 82 s (16 atoms, 216 k-points, 6 steps) to 6.8 min (16 atoms, 192 k-points, 13 steps) on 4 vCPUs (Intel Xeon), summing to 14 min.", "r²SCAN single point (16 atoms, 256 k-points, spin-polarised, light settings): 71 s on 4 vCPUs (Intel Xeon 6975P-C).", "r²SCAN single point with band energies (16 atoms, 1,210 k-points, bands at 144 k-points, spin-polarised): 2.8 min on 4 vCPUs (Intel Xeon 6975P-C).", "Together these used 3.1 vCPU-hours and 5 s of an H100."]}}